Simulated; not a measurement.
{"formula": "Ta2O5", "space_group": "Cmcm", "property": "effective masses", "method": {"name": "r²SCAN without spin–orbit coupling or phonons, as the bare bands' conductivity masses, averaged over each edge's carriers at 300 K", "program": "The DFT code and BoltzTraP2 26.3.1", "known_error": "In our tests against HSE06 with spin–orbit coupling, r²SCAN's mean masses were 8% off for the electrons of 12 semiconductors and 13% off for the holes of nine, which were mostly too light."}, "notes": ["A carrier's mass is the harmonic mean over directions.", "The distance to the next band is the least at one k-point, among the states within 0.1 eV of the edge.", "Coordinates of k are in the reciprocal axes of the conventional cell.", "The remaining notes are on the crystal's structure and ground state.", "In a wide-gap oxide of Ti, V, Nb, Ta, Mo or W, the gap in r²SCAN is typically 0 to 15% below the measured edge of absorption, by our tests."], "caution": "The crystal's structure or ground state is in some doubt; see the notes after the results.", "structure": {"cell": {"a": 3.805, "b": 10.021, "c": 10.308}, "sites": [["Ta", "8f", 0, 0.1319, 0.0731], ["O", "4c", 0, 0.1904, 0.25], ["O", "8f", 0, 0.0465, 0.6108], ["O", "8f", 0, 0.3206, 0.5438]], "relaxed_in": "r²SCAN", "starting_structure": "a calculated one from the Alexandria database"}, "values": {"electron_mass_mₑ": 1.1, "electron_masses_by_direction_mₑ": {"along a": 0.47, "along c": 2.7, "along b": 4.5}, "electron_density_of_states_mass_mₑ": 1.7, "effective_density_of_conduction_states_at_300_K_per_cm3": 5.4e+19, "conduction_bottom_at": "zone-boundary point k = (0, 1, 0)", "distance_to_the_next_conduction_band_eV": 0.12, "hole_mass_mₑ": 1.8, "hole_masses_by_direction_mₑ": {"along c": 0.72, "along b": 5.9, "along a": 8.8}, "hole_density_of_states_mass_mₑ": 2.8, "effective_density_of_valence_states_at_300_K_per_cm3": 1.2e+20, "valence_top_at": "Γ", "distance_to_the_next_valence_band_eV": 0.36}, "ground_state": {"method": "r²SCAN", "program": "dft", "energy_above_hull_meV_per_atom": 79, "magnetic_order": "none"}, "notes_on_the_results": {"notes": ["The remaining notes are on the crystal's structure and ground state.", "The crystal lies 79 meV per atom above another structure of this formula, one built by analogy with a form of Nb₂O₅, in space group C2/c.", "Another structure of this formula, one from the Materials Project in space group C2/m, lies 65 meV per atom below the crystal."]}, "run_times": {"this_property": ["r²SCAN single point with band energies, 2 runs (14 atoms, 48 k-points): 8 s (bands at 10 k-points) and 14 s (bands at 66 k-points) on 4 vCPUs (AMD EPYC).", "r²SCAN single point with band energies, 4 runs (14 atoms, 48 k-points): from 11 s (bands at 254 k-points) to 16 s (bands at 320 k-points) on 16 vCPUs (AMD EPYC), summing to 52 s.", "BoltzTraP2, band interpolation and Boltzmann transport (14 atoms, 6 bands, 575 irreducible k-points): 22 s on 4 vCPUs (AMD EPYC).", "Together these used 17 vCPU-minutes."]}}